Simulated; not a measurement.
{"formula": "Sr5Ge3F", "space_group": "I4/mcm", "property": "electric field gradients and quadrupole couplings", "method": {"name": "r²SCAN", "program": "dft", "known_error": "In our tests on 74 crystals, none a known magnet or with a U, 83 quadrupole couplings lay typically 10% from the measured ones, but small ones can be far off, and in four salts with nearly degenerate d orbitals Fe's Mössbauer splittings were mostly 1.6 to 3 times too large."}, "notes": ["The gradients are for atoms at rest. Vzz is the tensor's principal value of largest size. A coupling is the size of eQVzz/h, for the isotope's tabulated quadrupole moment Q (Stone, IAEA, INDC(NDS)-0833, 2021). A site's number counts its element's sites in the structure's order.", "The gradients are those of the magnetic state, whose order, uneven filling of the orbitals or slight distortion can give a site a gradient or an asymmetry that the structure's symmetry forbids. Where it makes a site's atoms differ, the largest is given. An NQR line leaves out the hyperfine field of that order, which would split it."], "caution": "Some of these results are doubtful; see the notes after them.", "values": {"sites": {"Sr1": {"Vzz_1e21_V_per_m2": 4.89, "asymmetry": 0.0, "isotope": "87Sr", "quadrupole_coupling_size_MHz": 36.1, "highest_NQR_line_MHz": 6.01}, "Sr2": {"Vzz_1e21_V_per_m2": 1.51, "asymmetry": 0.64, "isotope": "87Sr", "quadrupole_coupling_size_MHz": 11.1, "highest_NQR_line_MHz": 1.79}, "Ge1": {"Vzz_1e21_V_per_m2": 6.34, "asymmetry": 0.0, "Vzz_axis": "along c", "isotope": "73Ge", "quadrupole_coupling_size_MHz": 30.1, "highest_NQR_line_MHz": 5.01}, "Ge2": {"Vzz_1e21_V_per_m2": -8.05, "asymmetry": 0.8, "Vzz_axis": "along c", "isotope": "73Ge", "quadrupole_coupling_size_MHz": 38.1, "highest_NQR_line_MHz": 6.01}, "F": {"Vzz_1e21_V_per_m2": 0.68, "asymmetry": 0.0}}}, "structure": {"cell": {"a": 8.142, "c": 15.67}, "sites": [["Sr", "4c", 0, 0, 0], ["Sr", "16l", 0.1666, 0.6666, 0.15], ["Ge", "4a", 0, 0, 0.25], ["Ge", "8h", 0.3891, 0.8891, 0], ["F", "4b", 0, 0.5, 0.25]], "relaxed_in": "r²SCAN", "starting_structure": "a calculated one from the Alexandria database"}, "ground_state": {"method": "r²SCAN", "program": "dft", "energy_above_hull_meV_per_atom": 2, "magnetic_order": "ferromagnetic"}, "notes_on_the_results": {"notes": ["By Löwdin's projections, Ge1's p orbital along the axis of Vzz holds 1.05 electrons, and the two across it 1.16 each on average; Ge2's p orbital along the axis of Vzz holds 1.19 electrons, and the two across it 0.97 each on average. These counts move charge from anions to cations, so they compare only between sites with like neighbours, and to about 0.03 electron. In our tests such counts followed large changes of a gradient, but not always those of about 10%.", "At Sr1, Sr2 and F, a coarser mesh of k-points may change the gradient by up to a quarter, or by 0.04 × 10²¹ V/m² where it is small.", "Where the asymmetry is near 1, Vzz's sign and axis say little.", "The remaining notes are on the crystal's structure and ground state.", "DFT often gives a metal weak moments that the real one lacks, so this one's may not be real."]}, "run_times": {"this_property": ["r²SCAN single point with electric field gradients, 2 runs (18 atoms, spin-polarised): 41 s (200 k-points) and 77 s (392 k-points) on 16 vCPUs (AMD EPYC).", "r²SCAN single point (18 atoms, 200 k-points, spin-polarised): 53 s on 16 vCPUs (AMD EPYC).", "Together these used 46 vCPU-minutes."]}}